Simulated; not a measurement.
{"material": "W(110) on MoN(10−11) (δ-MoN structure)", "family": "metal films on conducting carbides and nitrides", "design": {"metal": "W(110)", "substrate": "MoN(10-11)"}, "interface": "W(110) on MoN(10−11) (δ-MoN structure)", "metal_structure": "bcc", "model": "A clean film on a clean face, at 0 K. It is strained to a common cell with at least six of its atoms to a layer, and never to a smaller one or a multiple of that, even where the two lattices match, so it usually meets the face at many different sites. The work of adhesion is the work to part them, or twice the metal's surface energy if that is less. The contact angle follows from it by the Young–Dupré equation.", "method": "r²SCAN+rVV10 with PAW at 450 eV, in the DFT code. The learned potential PET-MAD searched for the face's reconstruction and the film's placing, and DFT relaxed the lowest that it found, with the ceramic's lower half held and the film's outer layers rigid. There is no dipole correction. Each material's crystal and surface energy, and an insulator's band edges, were calculated once beforehand, and aren't among this design's timed runs.", "check_against_measurements": {"summary": "The work of adhesion was compared with published wetting, mostly read at second hand (Samsonov 1980, Xiao 1996, Nicholas 1998, Frage 2002, and others). Nearly all is of liquid drops, whose works were divided by 0.78, the median ratio of the liquids' measured tensions to the calculated surface energies. Only six pairs on these crystals were scored, too few for a verdict. Changes between Ag, Cu, Co and Ni on TiN were 0.89 J/m² off, against 1.68 for predicting none. The one change of substrate was 2.7 J/m² off, against a single doubtful angle for Co on ZrN, so the least change is supported only for a change of metal. On TiN and TiC, Ag, Cu, Co and Sn came out 0.5 to 1.2 J/m² too high. Pairs that reacted in the laboratory or were disputed were left out, though some are allowed here, such as Co on TiC. The angle was not scored, and the height is unchecked. Those six are all on the rock salt structure. Two that were found later, Cu on Mo₂C and Ag on Ti₂SnC, were missed by 0.1 and 0.2 J/m². The second was calculated to wet fully, so its value is just twice silver's surface energy. The other structures are unchecked, as are films of Sb, Bi and compounds.", "properties": {"work of adhesion": {"bar": "missed, with an error in a change of 1.30 J/m² where at most 0.45 was allowed, on 4 independent changes where 8 were needed", "least_change_taken_as_resolved": "1.5 J/m²"}}}, "work_of_adhesion_J_per_m2": 5.09, "work_to_part_J_per_m2": 5.09, "work_to_part_before_sides_relax_J_per_m2": 5.87, "work_to_part_by_PET_MAD_J_per_m2": 4.19, "contact_angle_degrees": 72, "metal_surface_energy_J_per_m2": 3.91, "ceramic_surface_energy_mean_of_both_faces_J_per_m2": 2.66, "first_layer_above_highest_ceramic_atom_angstrom": 1.99, "first_layer_to_nearest_ceramic_atom": {"W–N": {"least_angstrom": 1.99, "mean_angstrom": 2.53}, "W–Mo": {"least_angstrom": 2.7, "mean_angstrom": 2.75}}, "in_the_top_angstrom_of_a_cell_of_the_bare_face": "4 N and 4 Mo", "area_angstrom2": 42.9, "film_principal_strains": [0.0453, -0.0313], "angle_as_laid_between_film_shortest_in_plane_bond_and_face_shortest_repeat_degrees": 0.0, "k_mesh": [5, 4, 1], "crystals": ["MoN is indexed in P63mc, with a = 5.723 Å, c = 5.630 Å, as DFT relaxed it. It started from the Crystallography Open Database's entry 1532798, which PET-MAD relaxed first."], "structure_relaxed_by_PET_MAD": {"cell_angstrom": [[-2.04, 5.347, 0.0], [-8.028, 0.0, 0.0], [0.0, 0.0, 29.553]], "elements": ["N", "N", "Mo", "Mo", "Mo", "Mo", "N", "N", "N", "N", "Mo", "Mo", "Mo", "Mo", "N", "N", "N", "N", "Mo", "Mo", "Mo", "Mo", "N", "N", "N", "N", "Mo", "Mo", "Mo", "Mo", "N", "N", "N", "N", "Mo", "Mo", "Mo", "Mo", "N", "N", "N", "N", "Mo", "Mo", "Mo", "Mo", "N", "N", "W", "W", "W", "W", "W", "W", "W", "W", "W", "W", "W", "W", "W", "W", "W", "W", "W", "W", "W", "W", "W", "W", "W", "W"], "positions_angstrom": [[-5.031, 4.206, 5.5], [-4.025, 1.526, 5.52], [-1.941, 2.321, 5.948], [-6.871, 5.025, 5.96], [-5.856, 2.369, 5.959], [-2.977, 4.99, 5.964], [-6.966, 0.403, 6.04], [-7.997, 3.076, 6.036], [-1.997, 0.79, 7.403], [-3.0, 3.429, 7.4], [-5.073, 4.184, 7.582], [-9.062, 4.22, 7.509], [-8.029, 1.51, 7.502], [-4.049, 1.525, 7.6], [-6.006, 2.297, 8.037], [-7.023, 4.98, 8.037], [-8.805, 2.761, 9.15], [-7.881, 0.061, 9.165], [-5.819, 0.828, 9.644], [-2.784, 3.406, 9.602], [-1.848, 0.952, 9.602], [-6.798, 3.532, 9.653], [-4.776, 4.304, 9.768], [-3.882, 1.582, 9.885], [-7.916, 4.619, 11.128], [-6.932, 1.948, 11.136], [-8.975, 2.736, 11.319], [-4.947, 2.781, 11.31], [-5.899, 5.325, 11.315], [-7.919, -0.03, 11.313], [-1.874, 0.813, 11.775], [-2.936, 3.473, 11.804], [-4.692, 1.267, 12.866], [-5.787, 3.918, 12.951], [-3.781, 4.738, 13.439], [-6.703, 1.93, 13.312], [-7.802, 4.772, 13.296], [-2.698, 1.982, 13.435], [-8.726, 2.775, 13.545], [-7.769, 0.082, 13.574], [-3.762, 3.167, 14.979], [-2.802, 0.474, 15.006], [-4.816, 1.255, 15.071], [-0.796, 1.23, 15.092], [-1.797, 3.889, 15.087], [-5.794, 3.764, 15.113], [-7.707, 4.642, 15.321], [-6.772, 1.938, 15.369], [-7.343, 4.524, 17.287], [-6.318, 1.841, 17.34], [-4.044, 3.341, 17.203], [-3.024, 0.673, 17.185], [-9.222, 2.594, 17.504], [-10.241, 5.265, 17.502], [-8.723, 4.864, 19.641], [-7.703, 2.192, 19.641], [-5.703, 3.948, 19.544], [-4.682, 1.269, 19.546], [-2.704, 3.024, 19.606], [-1.687, 0.349, 19.602], [-7.223, 4.392, 21.817], [-6.203, 1.718, 21.817], [-4.207, 3.5, 21.817], [-3.187, 0.827, 21.817], [-9.219, 2.609, 21.817], [-10.239, 5.283, 21.817], [-8.731, 4.837, 24.053], [-7.711, 2.164, 24.053], [-5.715, 3.946, 24.053], [-4.695, 1.272, 24.053], [-2.699, 3.055, 24.053], [-1.679, 0.381, 24.053]]}, "structure_relaxed_by_DFT": {"cell_angstrom": [[-2.04, 5.347, 0.0], [-8.028, 0.0, 0.0], [0.0, 0.0, 29.553]], "elements": ["N", "N", "Mo", "Mo", "Mo", "Mo", "N", "N", "N", "N", "Mo", "Mo", "Mo", "Mo", "N", "N", "N", "N", "Mo", "Mo", "Mo", "Mo", "N", "N", "N", "N", "Mo", "Mo", "Mo", "Mo", "N", "N", "N", "N", "Mo", "Mo", "Mo", "Mo", "N", "N", "N", "N", "Mo", "Mo", "Mo", "Mo", "N", "N", "W", "W", "W", "W", "W", "W", "W", "W", "W", "W", "W", "W", "W", "W", "W", "W", "W", "W", "W", "W", "W", "W", "W", "W"], "positions_angstrom": [[-5.031, 4.206, 5.5], [-4.025, 1.526, 5.52], [-1.941, 2.321, 5.948], [-6.871, 5.025, 5.96], [-5.856, 2.369, 5.959], [-2.977, 4.99, 5.964], [-6.966, 0.403, 6.04], [-7.997, 3.076, 6.036], [-1.997, 0.79, 7.403], [-3.0, 3.429, 7.4], [-5.073, 4.184, 7.582], [-9.062, 4.22, 7.509], [-8.029, 1.51, 7.502], [-4.049, 1.525, 7.6], [-6.006, 2.297, 8.037], [-7.023, 4.98, 8.037], [-8.805, 2.761, 9.15], [-7.881, 0.061, 9.165], [-5.819, 0.828, 9.644], [-2.784, 3.406, 9.602], [-1.848, 0.952, 9.602], [-6.798, 3.532, 9.653], [-4.776, 4.304, 9.768], [-3.882, 1.582, 9.885], [-7.892, 4.624, 11.111], [-6.942, 1.962, 11.104], [-8.97, 2.795, 11.331], [-4.947, 2.78, 11.326], [-5.891, 5.314, 11.339], [-7.868, -0.016, 11.354], [-1.853, 0.836, 11.743], [-2.941, 3.486, 11.792], [-4.722, 1.243, 12.866], [-5.828, 3.888, 12.954], [-3.825, 4.778, 13.383], [-6.742, 1.868, 13.272], [-7.851, 4.76, 13.276], [-2.719, 1.972, 13.391], [-8.744, 2.775, 13.531], [-7.805, 0.066, 13.562], [-3.748, 3.201, 14.91], [-2.834, 0.498, 14.988], [-4.821, 1.317, 15.077], [-0.826, 1.23, 15.058], [-1.841, 3.868, 15.063], [-5.771, 3.79, 15.135], [-7.706, 4.684, 15.279], [-6.811, 1.955, 15.313], [-7.34, 4.544, 17.235], [-6.313, 1.854, 17.304], [-4.115, 3.42, 17.23], [-3.086, 0.742, 17.161], [-9.243, 2.639, 17.457], [-10.259, 5.316, 17.454], [-8.738, 4.893, 19.578], [-7.717, 2.227, 19.573], [-5.716, 3.982, 19.488], [-4.698, 1.295, 19.491], [-2.713, 3.06, 19.545], [-1.693, 0.389, 19.541], [-7.234, 4.426, 21.761], [-6.214, 1.753, 21.761], [-4.218, 3.535, 21.761], [-3.198, 0.861, 21.761], [-9.23, 2.644, 21.761], [-10.25, 5.318, 21.761], [-8.742, 4.872, 23.997], [-7.722, 2.198, 23.997], [-5.726, 3.981, 23.997], [-4.706, 1.307, 23.997], [-2.71, 3.09, 23.997], [-1.69, 0.416, 23.997]]}, "run_times": ["search of a film's placings with PET-MAD (72 atoms): 52 s on 16 vCPUs (AMD EPYC).", "r²SCAN+rVV10 relaxation of a slab, 5 runs (24 to 72 atoms): 40 to 379 s each on 16 vCPUs (AMD EPYC, Intel Xeon)."]}